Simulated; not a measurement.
{"formula": "Ba3MgUS6", "space_group": "R-3c", "property": "magnetic ground state among collinear orders", "method": {"name": "r²SCAN+rVV10", "program": "dft", "known_error": "On compounds of Ce, Yb and the actinides in our tests, it told rightly whether a magnet has a net moment or is an antiferromagnet in 29 of 41, and gave moments to 30 of 43 that have no magnetic order. Its competing phases and elements may have used any of our builds. Put on one zero, their energies agreed within 0.13 meV per atom in nine of ten, but about one magnetic run in fifty ended in another state."}, "notes": ["The moments are spins alone, and a site's is that within a sphere whose radius is about 0.4 of its atom's shortest bond.", "The values with spin–orbit coupling rest on a further run, with no atom moved and the spins started along c. All the others leave it out. A small change in an actinide's spin doesn't show that the coupling matters little.", "A partly filled 5f shell has several states in r²SCAN, and a calculation can end in one that is up to 0.1 eV per atom above the lowest, with another gap and another ranking of the magnetic orders.", "The moments on uranium are the spins alone, without the orbital moment, which opposes the spin and is usually as large or larger. The real moments on uranium, and their order, may be quite different, or they may vanish.", "r²SCAN puts the filled 5f levels of uranium too high and the empty ones too low, so the real gap may be much wider than r²SCAN's.", "With spin–orbit coupling a gap in r²SCAN+rVV10 is usually too narrow, so it needn't be nearer the real one than the gap without."], "caution": "Some of these results are doubtful; see the notes after them.", "values": {"magnetic_order": "ferromagnetic", "kind_of_order_is_decided_in_this_method": false, "net_moment_μB_per_formula_unit": 2.0, "magnetisation_T": 0.081, "site_moments_μB": {"U": 1.9}, "with_spin_orbit": {"sizes_of_spin_moments_μB": {"U": 1.78}, "net_spin_moment_μB_per_formula_unit": 1.9}, "without_it_on_the_same_k_points": {"sizes_of_spin_moments_μB": {"U": 1.9}, "net_spin_moment_μB_per_formula_unit": 2.0}, "list_of_orders": [{"order": "parallel spins", "energy_meV_per_magnetic_atom": 0}, {"order": "spins opposed in none of the U–U pairs at 6.85 Å and 2/3 at 7.33 Å", "energy_meV_per_magnetic_atom": 0.1}, {"order": "spins opposed in all of the U–U pairs at 6.85 Å and 1/3 at 7.33 Å", "energy_meV_per_magnetic_atom": 0.3}, {"order": "spins opposed in half of the U–U pairs at 6.85 Å and half at 7.33 Å", "energy_meV_per_magnetic_atom": 0.3}]}, "structure": {"cell": {"a": 12.057, "c": 13.699}, "sites": [["Ba", "18e", 0.3793, 0, 0.25], ["Mg", "6b", 0, 0, 0], ["U", "6a", 0, 0, 0.25], ["S", "36f", 0.0254, 0.1805, 0.3824]], "relaxed_in": "r²SCAN+rVV10", "starting_structure": "a guess, made by putting other elements into another crystal's structure, and relaxing or resizing it with learned potentials"}, "ground_state": {"method": "r²SCAN+rVV10", "program": "dft", "energy_above_hull_meV_per_atom": 0}, "notes_on_the_results": {"notes": ["By their coarse meshes of k-points, the list's energies can be several meV off.", "The magnetic order is undecided, since the lowest states are too close to rank with confidence. One of them has opposed spins and no net moment, and the values are for another.", "This is the lowest state found from six collinear starts. The list's distances and energies, per U, are from rougher runs with fewer k-points, on the structure relaxed from parallel spins. With the full k-points, and relaxed only where that promised a gain, the best other state lies 0.1 meV per U higher. The gap depends on the order: in r²SCAN+rVV10 and on the same k-points, another state, with opposed spins and no net moment, has a gap that is 0.09 eV wider. In the rougher runs, an opposed order at +0.3 meV per U has a gap in r²SCAN+rVV10 that is 0.24 eV wider than parallel spins'. The list leaves out further states, from +1.0 up.", "A run with spin–orbit coupling can settle in several states, so it was started both afresh and from the saved density of a run without the coupling. The start from the density gives the values with the coupling, since it ended 162 meV per uranium atom below the fresh start, which had no gap, or one under 0.05 eV. These starts can't rule out a still lower state. Each run that read the density was on the DFT code, and its time includes a repeat of the run that saved it."]}}